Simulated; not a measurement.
{"formula": "CaRu4B4", "space_group": "P4_2/nmc", "property": "orbital make-up of the electronic states", "method": {"name": "r²SCAN, with Löwdin's projections of the states", "program": "our DFT code", "known_error": "In our tests on 61 crystals, our DFT code and VASP agreed within 0.05 eV on a centre and 1 point on a share nine times in ten, but another choice of orbitals often changes a share by 10 to 60% of itself, and typically moves a centre by 0.1 eV, or by 0.3 for an early metal's d and 0.7 for a metal's p."}, "notes": ["Our DFT code projects the states on free atoms' orbitals, made orthogonal by Löwdin's method, and our own script averages over energy, so counts and shares are approximate.", "A shell's centre is the mean energy of the middle 80% of its filled states, over all its element's atoms, and its marks are the means around their 10% and 90% points. Its count includes its share of the bonds, so a formally empty shell has one too.", "Energies are from the Fermi level, and states are counted down to −12 eV, or −17 for B 2p. A shell may have gaps between its marks, so its centre is a mean and needn't be a level. Weight in a distant band can pull a mark far out, and the centre too.", "Densities of states are of both spins, and are converged to about 5%, except beside narrow peaks and in dips. Those at the Fermi level are averaged over about 0.1 eV, so beside a steep edge they take in its tail.", "The rest of the states lies in shells that aren't named, such as most elements' outer s, or in no orbital, as between the atoms. Most metals' empty p shells aren't projected on, so their neighbours' counts and shares take in part of that weight.", "The empty d shell of Ca is projected on for the shares, and not for the counts.", "The d shell of Ca is wide enough to take in part of the neighbours' states, so its weight at the Fermi level can be too high."], "caution": "The crystal's structure or ground state is in some doubt; see the notes after the results.", "structure": {"origin_choice": 2, "cell": {"a": 5.373, "c": 7.215}, "sites": [["Ca", "2a", 0.75, 0.25, 0.75], ["Ru", "8g", 0.25, 0.5051, 0.6091], ["B", "8g", 0.25, 0.0742, 0.9008]], "relaxed_in": "r²SCAN", "starting_structure": "a calculated one from the Alexandria database"}, "values": {"filled_shells": {"Ru 4d": {"electrons_per_atom": 7.3, "centre_eV": -2.82, "lower_mark_eV": -6.1, "upper_mark_eV": -0.4}, "B 2p": {"electrons_per_atom": 2.4, "centre_eV": -4.11, "lower_mark_eV": -7.1, "upper_mark_eV": -1.4}}, "states_at_the_fermi_level_per_eV_per_atom": 0.79, "mean_states_per_eV_per_atom_in_ranges_from_the_fermi_level": {"−1.5 to 0 eV": 0.77, "−0.3 to 0 eV": 1.0, "0 to 0.3 eV": 0.52, "0 to 1.5 eV": 0.33}, "shares_at_the_fermi_level_percent": {"Ru 4d": 78, "B 2p": 10, "Ca 3d": 4, "the rest": 7}, "states_at_the_fermi_level_per_eV_per_atom_of_its_element": {"Ca 3d": 0.31, "Ru 4d": 1.4, "B 2p": 0.18}}, "ground_state": {"method": "r²SCAN", "program": "our DFT code", "energy_above_hull_meV_per_atom": 87, "magnetic_order": "none"}, "notes_on_the_results": {"notes": ["Within 1.5 eV of the Fermi level the density of states, per eV and atom and averaged over about 0.1 eV, is highest (1.03) at −0.20 eV. It stays above half of that from −2.03 to +0.13 eV, which reaches beyond those 1.5 eV. Within 1.5 eV of the Fermi level it is lowest (0.066) at +0.60 eV.", "The remaining notes are on the crystal's structure and ground state.", "Another structure of this formula, one from Alexandria in space group P4_2/n, lies 69 meV per atom below the crystal."]}, "run_times": {"this_property": ["Our DFT code, r²SCAN single point with density of states, 2 runs (18 atoms, 245 k-points, 1,296-point k-mesh for the density of states): 28 to 32 s each on 16 vCPUs (Intel Xeon).", "Of these, the runs added for the analysis of the shells (methods run: r²SCAN) used 8.5 vCPU-minutes.", "Of these, the runs added for the analysis of the Fermi level (methods run: r²SCAN) used 7.5 vCPU-minutes.", "A calculation may also rest on runs that weren't added for it."]}}